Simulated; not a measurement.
{"formula": "Fe3Si", "space_group": "Fm-3m", "property": "dilute substitutional solute", "of": {"solute": "As"}, "method": {"name": "r²SCAN supercell, relaxed in a fixed cell and corrected for its strain", "program": "dft", "known_error": "In pure non-magnetic metals, plain r²SCAN missed 22 measured heats of solution by 0.13 eV on average and up to 0.5, 32 changes of volume by 0.6 Å³ and up to 3.8, with transition metals' the worst, and 18 bindings with a vacancy by 0.07 eV and up to 0.2, and all three heats at saturation were 0.3 to 0.7 eV too high; no compound was checked; no magnet was checked in this functional."}, "notes": ["One atom of As took the place of one of Si or Fe in a ferromagnetic supercell of 64 atoms that repeats every 9.7 Å, and the atoms were relaxed in the fixed cell. Each of three unlike sites was calculated.", "An element's sites are numbered in the order in which the structure lists them.", "The remaining notes are on the crystal's structure and ground state.", "A real form can lie above another if it is made at high pressure or temperature. DFT can also misrank two forms, as r²SCAN puts rutile above anatase, and hcp Co above bcc.", "r²SCAN puts the magnetic metals Cr, Fe and Co too low in energy beside many of their compounds, so one that has been made can seem unstable, most of all where that element is among its competing phases.", "r²SCAN can give a metal moments that are too large, or that the real one lacks, and can choose the wrong order."], "structure": {"cell": {"a": 5.621}, "sites": [["Fe", "4a", 0, 0, 0], ["Fe", "8c", 0.25, 0.25, 0.25], ["Si", "4b", 0.5, 0.5, 0.5]], "relaxed_in": "r²SCAN", "starting_structure": "a measured one from the Crystallography Open Database"}, "values": {"replaces": "Si", "heat_of_solution_from_its_element_eV": 0.42, "chemical_potential_of_the_replaced_atom_for_that_heat_from_its_element_eV": -0.62, "heat_of_solution_at_saturation_eV": 0.59, "change_of_volume_Å3_per_solute_atom": 2.9}, "ground_state": {"method": "r²SCAN", "program": "dft", "energy_above_hull_meV_per_atom": 15, "magnetic_order": "ferromagnetic"}, "notes_on_the_results": {"notes": ["Its heat of solution on Si is 0.42 eV, counted from black As (space group Cmce, not its usual form). That is for the growth of the host that favours the solute most, with a chemical potential, counted from the element at 0 K, of −0.62 eV for Si, in equilibrium with solid Fe₅Si from Alexandria. The heat would be 1.47 eV on Fe2 and 1.51 eV on Fe1, in the growth that favours each. So those differences needn't be site preferences. The As prefers the site of Si to that of Fe2 by 1.12 eV where the host is grown poorest in Si, and the site of Si to that of Fe2 by 0.86 eV where it is poorest in Fe. At saturation the heat on Si is 0.59 eV, with chemical potentials, counted from the elements at 0 K, of −0.17 eV for As and −0.62 eV for Si, in equilibrium with solid Fe₅Si from Alexandria and solid FeAs₂ from the Materials Project. That heat depends on how stable solid Fe₅Si really is, for which only a predicted structure was used. The higher the heat at saturation, the less dissolves.", "With the As on Si, relaxing moves the nearest atoms: 14 Fe by 0.02 Å outwards. The As stays on the site, and as nearest neighbours has 14 Fe at 2.45 to 2.83 Å. By the cell's stress and the host's bulk modulus, each atom of As would swell the crystal by 2.9 Å³, or 26% of a mean atom's volume. The As has next to no moment. It changes the crystal's net moment by −0.06 μB.", "On Fe2 the As would change the volume by +9.0 Å³, has next to no moment, and has 10 Fe at 2.46 to 2.78 Å and 4 Si at 2.67 Å. On Fe1 it would change the volume by +5.2 Å³, has a moment of 0.12 μB against the host's, and has 8 Fe at 2.37 Å and 6 Si at 2.93 Å.", "No site between the atoms was calculated. Each cell was relaxed again after the As had been pushed 0.3 Å off its place, so that no symmetry could hold it. That gained no more than 0.02 eV. A lower form may still have been missed. Zero-point motion and the entropy of vibrations are left out.", "The remaining notes are on the crystal's structure and ground state.", "The crystal lies 15 meV per atom above another structure of this formula, one from our own calculations in space group Pm-3n."]}, "run_times": {"this_property": ["Choice of a supercell: 3 s on 16 vCPUs (AMD EPYC).", "r²SCAN single point, 3 runs (4 atoms, 3,456 k-points, spin-polarised): 7 to 11 s each on 4 vCPUs (AMD EPYC), summing to 29 s.", "r²SCAN single point, 3 runs (64 atoms, 6×6×6 k-mesh, spin-polarised): 81 s to 2.1 min each on 16 vCPUs (AMD EPYC), summing to 5.0 min.", "r²SCAN relaxation in a fixed cell, 9 runs (64 atoms, 3×3×3 k-mesh, spin-polarised): from 23 s (4 steps) to 4.6 min (6 steps) on 16 vCPUs (AMD EPYC), summing to 15 min.", "Together these used 5.4 vCPU-hours.", "Its runs, timed or not, include those on the perfect crystal, but not any shared ones behind its elements' energies and its competing phases."]}}